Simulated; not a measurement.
{"formula": "Sr2MgCu3Ge4", "space_group": "P-4m2", "property": "plasma frequency and Fermi velocity", "method": {"name": "r²SCAN", "program": "The DFT code and BoltzTraP2 26.3.1", "known_error": "In our tests on 28 metals, its plasma frequencies missed the measured ones by 13% in the median and were mostly too high, most of all in the magnets Fe and FeSn, at 1.7 and 2.6 times the measured."}, "notes": ["BoltzTraP2 interpolated the bands from 252 irreducible k-points. The sums over the Fermi surface are at 300 K, without spin–orbit coupling. The plasma frequency is Drude's, unscreened. All electrons are taken to have one mean free path λ, which isn't calculated. Correlations that make electrons heavier are left out."], "structure": {"cell": {"a": 4.28, "c": 10.641}, "sites": [["Sr", "2g", 0, 0.5, 0.2584], ["Mg", "1a", 0, 0, 0], ["Cu", "1b", 0.5, 0.5, 0], ["Cu", "2g", 0, 0.5, 0.6239], ["Ge", "1c", 0.5, 0.5, 0.5], ["Ge", "1d", 0, 0, 0.5], ["Ge", "2g", 0, 0.5, 0.8556]], "relaxed_in": "r²SCAN", "starting_structure": "a calculated one from the Alexandria database"}, "values": {"plasma_frequency_eV": 4.47, "rms_fermi_velocity_1e5_m_per_s": 6.48, "resistivity_times_mean_free_path_1e-16_ohm_m2": 16.7, "lowest_plasma_frequency_eV": 3.32, "highest_plasma_frequency_eV": 4.94, "resistivity_times_mean_free_path_along_best_axis_1e-16_ohm_m2": 13.8, "resistivity_times_mean_free_path_along_worst_axis_1e-16_ohm_m2": 29.7}, "ground_state": {"method": "r²SCAN", "program": "dft", "energy_above_hull_meV_per_atom": 60, "magnetic_order": "none"}, "notes_on_the_results": {"notes": ["The plasma frequency is 4.94 eV in the ab plane and 3.32 along c, with a root mean square of 4.47. On their own k-mesh, these sums have 0.35 states per eV and atom at the Fermi level.", "The resistivity times λ is 13.8 × 10⁻¹⁶ Ω m² in the ab plane and 29.7 along c, with a harmonic mean of 16.7."]}, "run_times": {"this_property": ["r²SCAN single point with band energies (10 atoms, 256 k-points, bands at 50 k-points): 29 s on 4 vCPUs (AMD EPYC).", "r²SCAN single point with band energies, 4 runs (10 atoms, 256 k-points): from 18 s (bands at 115 k-points) to 37 s (bands at 320 k-points) on 16 vCPUs (AMD EPYC), summing to 1.9 min.", "BoltzTraP2, band interpolation and Boltzmann transport, 3 runs (10 atoms, 5 bands): from 8 s (50 irreducible k-points) to 8 s (252 irreducible k-points) on 4 vCPUs (Intel Xeon), summing to 24 s.", "Together these used 33 vCPU-minutes."]}}